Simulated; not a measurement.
{"formula": "Sc2RhPtGa4", "space_group": "Amm2", "property": "electric field gradients and quadrupole couplings", "method": {"name": "r²SCAN", "program": "dft", "known_error": "These runs use's own PAW data, which differ from the ground state's."}, "notes": ["The gradients are for atoms at rest. Vzz is the tensor's principal value of largest size. A coupling is the size of eQVzz/h, for the isotope's tabulated quadrupole moment Q (Stone, IAEA, INDC(NDS)-0833, 2021). A site's number counts its element's sites in the structure's order.", "Spin–orbit coupling is left out, which can move the gradients at and beside Pt. In our tests it moved some heavy elements' by next to nothing, and Bi's in Bi₂Se₃ by over half.", "We haven't compared a gradient at Pt with measurement, so the known error doesn't cover it."], "caution": "Some of these results are doubtful; see the notes after them.", "values": {"sites": {"Sc1": {"Vzz_1e21_V_per_m2": -3.39, "asymmetry": 0.97, "isotope": "45Sc", "quadrupole_coupling_size_MHz": 18.0, "highest_NQR_line_MHz": 3.48}, "Sc2": {"Vzz_1e21_V_per_m2": -2.71, "asymmetry": 0.74, "isotope": "45Sc", "quadrupole_coupling_size_MHz": 14.4, "highest_NQR_line_MHz": 2.91}, "Rh": {"Vzz_1e21_V_per_m2": 4.04, "asymmetry": 0.27}, "Pt": {"Vzz_1e21_V_per_m2": 15.0, "asymmetry": 0.05, "Vzz_axis": "along a"}, "Ga1": {"Vzz_1e21_V_per_m2": 4.71, "asymmetry": 0.31, "isotope": "69Ga", "quadrupole_coupling_size_MHz": 19.5, "highest_NQR_line_MHz": 9.9}, "Ga2": {"Vzz_1e21_V_per_m2": 3.41, "asymmetry": 0.41, "isotope": "69Ga", "quadrupole_coupling_size_MHz": 14.1, "highest_NQR_line_MHz": 7.24}}}, "structure": {"cell": {"a": 6.54, "b": 4.208, "c": 9.711}, "sites": [["Sc", "2a", 0, 0, 0], ["Sc", "2b", 0.5, 0, 0.1654], ["Rh", "2a", 0, 0, 0.2844], ["Pt", "2b", 0.5, 0, 0.8774], ["Ga", "4c", 0.1971, 0, 0.7109], ["Ga", "4c", 0.2972, 0, 0.4501]], "relaxed_in": "r²SCAN", "starting_structure": "a calculated one from the Open Quantum Materials Database"}, "ground_state": {"method": "r²SCAN", "program": "dft", "energy_above_hull_meV_per_atom": 18, "magnetic_order": "none"}, "notes_on_the_results": {"notes": ["By Löwdin's projections in the DFT code, Pt's d orbitals hold 8.96 electrons, and dxy + dx²−y² − (dxz + dyz)/2 − dz² is +0.01, with z along the axis of Vzz. These counts move charge from anions to cations, so they compare only between sites with like neighbours, and to about 0.03 electron. A positive imbalance makes Vzz more positive, but uneven p orbitals, which aren't counted, often outweigh it.", "The gradient at Pt is what is left of large parts that cancel.", "At Sc1, Sc2, Rh, Ga1 and Ga2, a coarser mesh of k-points may change the gradient by up to a quarter, or by 0.04 × 10²¹ V/m² where it is small.", "Where the asymmetry is near 1, Vzz's sign and axis say little."]}, "run_times": {"this_property": ["r²SCAN single point with electric field gradients (8 atoms, 3,240 k-points): 3.6 min on 4 vCPUs (Intel Xeon).", "r²SCAN single point with electric field gradients on a coarser k-mesh as a check (8 atoms, 1,350 k-points): 1.8 min on 4 vCPUs (Intel Xeon).", "r²SCAN single point (8 atoms, 750 k-points): 51 s on 4 vCPUs (AMD EPYC).", "Together these used 25 vCPU-minutes."]}}